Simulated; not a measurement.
{"formula": "Ba3WO6", "space_group": "Fm-3m", "property": "quasiparticle band gap", "method": {"name": "G₀W₀ from r²SCAN, without phonons or spin–orbit coupling, but for the values that name the coupling", "program": "dft", "known_error": "In our tests on 47 oxides of early transition metals, G₀W₀ from r²SCAN was nearly always too wide: by 0.3 eV on average against ten band gaps, and by 1.2 against 37 edges of absorption. With Ti, V or Cr that is probably partly because our basis is incomplete."}, "notes": ["For the gap with spin–orbit coupling, each band edge is moved as the coupling moves it in r²SCAN.", "Excitons absorb light below this gap: by some tens of meV in a covalent semiconductor, by up to several tenths of an eV in an oxide, and by 1 to 4 eV where molecular ions or separate groups, such as NO₂⁻ or VO₄³⁻, hold them.", "The DFT code gives the quasiparticle levels, and our own scripts extrapolate them in plane waves and k-points and interpolate them onto a denser mesh of k-points.", "Coordinates of k are in the reciprocal axes of the conventional cell.", "The remaining notes are on the crystal's structure and ground state.", "A real form can lie above another if it is made at high pressure or temperature. DFT can also misrank two forms, as r²SCAN puts rutile above anatase, and hcp Co above bcc."], "caution": "Some of these results are doubtful; see the notes after them.", "values": {"band_gap_eV": 4.48, "gap_type": "indirect, but nearly direct", "valence_top_at": "Γ", "conduction_bottom_at": "X", "least_direct_gap_eV": 4.53, "least_direct_gap_at": "X", "numerical_error_eV": 0.08, "quasiparticle_weight_at_valence_top": 0.75, "quasiparticle_weight_at_conduction_bottom": 0.81, "gap_between_the_same_states_in_r²SCAN_eV": 3.14, "gap_between_the_same_states_with_bare_exchange_eV": 12.7, "band_gap_with_spin_orbit_eV": 4.47, "least_direct_gap_with_spin_orbit_eV": 4.48}, "structure": {"cell": {"a": 8.852}, "sites": [["Ba", "4a", 0, 0, 0], ["Ba", "8c", 0.25, 0.25, 0.25], ["W", "4b", 0.5, 0.5, 0.5], ["O", "24e", 0.2831, 0, 0]], "relaxed_in": "r²SCAN", "starting_structure": "a calculated one from the Materials Project"}, "ground_state": {"method": "r²SCAN", "program": "dft", "energy_above_hull_meV_per_atom": 106, "band_gap_eV": 3.14, "band_gap_with_spin_orbit_eV": 3.13, "magnetic_order": "none"}, "notes_on_the_results": {"notes": ["Other k-points, in another valley or along a flat band, lie so near an edge in energy that whether the gap is direct is too close to tell. Taken at face value, the valence band is 0.02 eV lower at a point near k = (0.71, 0, 0) than at Γ.", "On 64 k-points, with the screening and the empty bands cut off at 100 eV, G₀W₀'s gap is an unconverged 4.16 eV. Extrapolating the mesh, from 16 and 64 points, changes that by 0.00 eV. Extrapolating the basis, by runs with harder PAW files and cutoffs of up to 260 eV on a coarser mesh, and by a remainder that is fitted to higher cutoffs in small cells, changes it by +0.32 eV. The numerical error is about ±0.08 eV, mostly from the basis.", "Spin–orbit coupling changes r²SCAN's gap by under 0.02 eV.", "The remaining notes are on the crystal's structure and ground state.", "The crystal lies 106 meV per atom above another structure of this formula, one built by analogy with a form of Sr₃WO₆, in space group P1."]}, "run_times": {"this_property": ["G₀W₀@r²SCAN quasiparticle energies with their ground state, 6 runs (10 atoms): from 12 s (4 k-points, 471 bands, 105 eV screening cutoff) to 44 s (4 k-points, 1,698 bands, 260 eV screening cutoff) on 4 vCPUs (AMD EPYC), summing to 2.8 min.", "r²SCAN single point with band energies (10 atoms, 4×4×4 k-mesh, bands at 4 k-points): 6 s on 4 vCPUs (AMD EPYC).", "r²SCAN+SOC single point with band energies (10 atoms, 4×4×4 k-mesh, with a search for the band edges over many further k-points): 7 s on 16 vCPUs (AMD EPYC).", "Together these used 13 vCPU-minutes."]}}